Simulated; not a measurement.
{"formula": "MnN", "space_group": "Fm-3m", "property": "vacancy", "of": {"defect": "N vacancy", "charge": 0}, "method": {"name": "r²SCAN supercell, relaxed in a fixed cell", "program": "dft", "known_error": "In 25 pure metals the vacancy's energy was 0.3 eV from the measured one on average and up to 1.1 eV off; no alloy or metallic compound was checked, and of magnetic compounds only two oxides, whose O vacancies were 0.3 and 0.9 eV too high."}, "notes": ["It is in an antiferromagnetic supercell of 72 atoms that repeats every 9.3 Å.", "In the compound the chemical potential of N is at most its element's, and wherever it is lower, the vacancy costs less by as much.", "The remaining notes are on the crystal's structure and ground state.", "r²SCAN can give a metal moments that are too large, or that the real one lacks, and can choose the wrong order.", "r²SCAN's large moments on Mn made several metals' volumes over 5% too large in our tests."], "caution": "The crystal's structure or ground state is in some doubt; see the notes after the results.", "values": {"formation_energy_with_its_atom_put_in_its_element_eV": 0.75, "the_same_with_no_atom_moved_eV": 0.92, "element_as": "N₂ molecules", "change_of_net_moment_muB": 0.0}, "structure": {"cell": {"a": 4.188}, "sites": [["Mn", "4a", 0, 0, 0], ["N", "4b", 0.5, 0.5, 0.5]], "relaxed_in": "r²SCAN", "starting_structure": "a calculated one from the Materials Project"}, "ground_state": {"method": "r²SCAN", "program": "dft", "energy_above_hull_meV_per_atom": 0, "magnetic_order": "antiferromagnetic"}, "notes_on_the_results": {"notes": ["Relaxing moves the nearest atoms: 6 Mn by 0.02 Å outwards on average.", "A learned potential (PET-OMat) gave DFT its first guess, and found no other low minimum by pushing the atoms around this vacancy.", "The remaining notes are on the crystal's structure and ground state.", "In its magnetic order, a distortion strains the crystal by up to 1.0%, which is averaged out in the structure that is given."]}, "run_times": {"this_property": ["The learned potential PET-OMat, relaxations of a supercell with a vacancy (71 atoms, 1 defect position): 35 s on 16 vCPUs (AMD EPYC).", "r²SCAN relaxation in a fixed cell, 2 runs (3×3×3 k-mesh, spin-polarised): 75 s (72 atoms, 4 steps) and 81 s (71 atoms, 5 steps) on 16 vCPUs (AMD EPYC).", "r²SCAN single point, 3 runs (spin-polarised): from 32 s (4 atoms, 4,320 k-points) to 6.8 min (71 atoms, 240 k-points) on 16 vCPUs (AMD EPYC), summing to 8.1 min.", "r²SCAN single point (4 atoms, 486 k-points, spin-polarised): 14 s on 4 vCPUs (AMD EPYC).", "Together these used 3.0 vCPU-hours.", "Its runs, timed or not, include those on the perfect crystal, but not any shared ones behind its element's energy."]}}